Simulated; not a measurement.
{"formula": "Ba5Cr3O12F", "space_group": "P6_3", "property": "refractive index and optical absorption", "method": {"name": "r²SCAN+U by independent particles, moved to HSE06's gap, without excitons, local fields, phonons or spin–orbit coupling", "program": "dft", "known_error": "We have no test on magnets, and in our tests on 54 other crystals with direct gaps over 1.2 eV, it missed the refractive index measured below the gap by 3% on average."}, "notes": ["The onsets share the error of HSE06's gap. In our tests on 44 magnetic insulators of 3d metals, HSE06 missed the measured gap, mostly an edge of absorption, by 0.7 eV on average, and was usually too wide.", "Coordinates of k are in the reciprocal axes of the conventional cell.", "The remaining notes are on the crystal's structure and ground state.", "r²SCAN+U can choose the wrong magnetic order, or give one to a crystal that really has none.", "With a U, an order of the d orbitals can distort a crystal far more than it really does."], "caution": "Some of these results are doubtful; see the notes after them.", "structure": {"cell": {"a": 10.4, "c": 7.867}, "sites": [["Ba", "2b", "1/3", "2/3", 0], ["Ba", "2b", "1/3", "2/3", 0.5002], ["Ba", "6c", 0.0153, 0.2554, 0.253], ["Cr", "6c", 0.0334, 0.4018, 0.7539], ["O", "6c", 0.085, 0.34, 0.5815], ["O", "6c", 0.0969, 0.3564, 0.929], ["O", "6c", 0.1259, 0.5907, 0.7496], ["O", "6c", 0.1547, 0.6758, 0.2527], ["F", "2a", 0, 0, 0.2779]], "relaxed_in": "r²SCAN+U (U = 1 eV on Cr)", "starting_structure": "a calculated one from the Materials Project"}, "values": {"refractive_index_at_long_wavelengths": 1.88, "electronic_permittivity": 3.52, "refractive_index_at_589_nm": 1.97, "birefringence_at_long_wavelengths": 0.004, "birefringence_at_589_nm": 0.005, "abbe_number": null, "onset_of_direct_absorption_at_1_per_μm_eV": 2.41, "onset_above_band_gap_eV": 0.03, "onset_of_direct_absorption_at_10_per_μm_eV": 2.54, "direct_absorption_at_589_nm_per_μm": 0, "efficiency_of_an_ideal_solar_cell_0.5_μm_thick_by_direct_absorption_percent": 7.7}, "ground_state": {"method": "r²SCAN+U", "program": "dft", "energy_above_hull_meV_per_atom": 0, "magnetic_order": "ferromagnetic", "kind_of_order_is_decided_in_this_method": false}, "notes_on_the_results": {"notes": ["Every transition is moved up by 1.76 eV, which makes the least direct gap 2.41 eV, as in HSE06. The band gap in HSE06 is 2.39 eV, and without phonons nothing is absorbed between the two.", "The transition across r²SCAN+U's least direct gap, at a point near k = (0.27, 0.2, 0.29), is forbidden or nearly so: its Kane energy 2|p|²/m is under 0.01 eV. No transition at that point up to 3.0 eV higher has a mean Kane energy of 1 eV.", "Up to 9 eV, the mean ε₂, smoothed by 0.1 eV, has 6 peaks, of which the lowest in energy and the most prominent are 1.2 at 2.6 eV, 1.7 at 5.2 eV, 1.9 at 6.1 eV and 4.2 at 7.2 eV.", "The mean index rises by 0.1452 from 656 to 486 nm, for an Abbe number of 6.7, which doesn't count, since the crystal absorbs at or near those wavelengths.", "Sunlight (AM1.5G) offers 7.7 mA/cm² above the band gap of 2.39 eV, of which a film 500 nm thick on a mirror, with no reflection at its front, absorbs 4.0. With only the radiative loss of a perfect absorber with that gap, a film's efficiency would be 7.7%. That is as uncertain as the absorption near the edge.", "The shift exceeds the gap that it corrects, so the strength of the absorption near the edge is uncertain. Where that absorption is strong, the index is uncertain too, even at long wavelengths. In a magnet one shift for all transitions is crude, and those within an ion's own shell, which colour many such crystals, are missing.", "The remaining notes are on the crystal's structure and ground state.", "The crystal's relaxation began in space group P6_3/m with 42 atoms in the primitive cell, and didn't keep that symmetry.", "The magnetic order is undecided, since the lowest states are too close to rank with confidence.", "In our tests on oxides of tetravalent or pentavalent Cr, so narrow a gap in r²SCAN with a U was typically a quarter of HSE06's. So it may be several times too narrow, though the only one that we could set against measurement was too wide."]}, "run_times": {"this_property": ["HSE06 single point with band energies (42 atoms, 12 k-points, bands at 6 k-points, spin-polarised): 3.1 min on 32 vCPUs (AMD EPYC).", "r²SCAN+U single point with independent-particle optics (42 atoms, 80 k-points, 400 bands, k·p interpolation between the k-points, spin-polarised): 3.4 min on 16 vCPUs (AMD EPYC).", "r²SCAN+U single point with independent-particle optics (42 atoms, 80 k-points, 1 k-point for the optics, 136 empty bands, spin-polarised): 3.2 min on 16 vCPUs (AMD EPYC).", "Together these used 3.4 vCPU-hours."]}}